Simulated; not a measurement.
{"formula": "Rb3HgF6", "space_group": "P2_1/c", "property": "effective masses", "method": {"name": "r²SCAN without spin–orbit coupling or phonons, as the bare bands' conductivity masses, averaged over each edge's carriers at 300 K", "program": "The DFT code and BoltzTraP2 26.3.1"}, "notes": ["A carrier's mass is the harmonic mean over directions.", "The distance to the next band is the least at one k-point, among the states within 0.1 eV of the edge.", "Spin–orbit coupling on its heavy atoms can change the masses markedly.", "The moments are held in their order, which a real crystal may have lost at 300 K. Another order, even of nearly the same energy, can halve or double a heavy mass.", "Values are capped at 50 mₑ. A heavier mass is only rough, and the interpolation's noise can make it far too light.", "The remaining notes are on the crystal's structure and ground state.", "r²SCAN can choose the wrong magnetic order, or give one to a crystal that really has none."], "caution": "Some of these results are doubtful; see the notes after them.", "values": {"electron_mass_mₑ": "over 50", "electron_masses_by_direction_mₑ": {"along c": "over 50", "along b": "over 50", "normal to the bc plane": "over 50"}, "electron_density_of_states_mass_mₑ": 27, "effective_density_of_conduction_states_at_300_K_per_cm3": 3.5e+21, "distance_to_the_next_conduction_band_of_its_spin_eV": 0.0, "hole_mass_mₑ": 31, "hole_masses_by_direction_mₑ": {"along b": 18, "along a": 25, "normal to the ab plane": "over 50"}, "hole_density_of_states_mass_mₑ": 15, "effective_density_of_valence_states_at_300_K_per_cm3": 1.5e+21, "distance_to_the_next_valence_band_of_its_spin_eV": 0.0}, "structure": {"cell": {"a": 6.556, "b": 6.898, "c": 11.149, "beta": 125.24}, "sites": [["Rb", "2a", 0, 0, 0], ["Rb", "4e", 0.2231, 0.0535, 0.7474], ["Hg", "2d", 0.5, 0, 0.5], ["F", "4e", 0.2046, 0.1779, 0.462], ["F", "4e", 0.2304, 0.7322, 0.4195], ["F", "4e", 0.3966, 0.0562, 0.2875]], "relaxed_in": "r²SCAN", "starting_structure": "a calculated one from the Alexandria database"}, "ground_state": {"method": "r²SCAN", "program": "dft", "energy_above_hull_meV_per_atom": 0, "magnetic_order": "antiferromagnetic", "kind_of_order_is_decided_in_this_method": false}, "notes_on_the_results": {"notes": ["Electrons: 390 mₑ along c, 740 along b and 4500 normal to the bc plane, with a harmonic mean of 720. Their density-of-states mass, with all bands and valleys, is 26.9 mₑ. At the edge's own wavevector, the next band of its spin lies 0.02 eV higher. Among the states within 0.1 eV of the edge, that vertical distance falls to zero.", "Holes: 17.9 mₑ along b, 25.4 along a and 650 normal to the ab plane, with a harmonic mean of 31.0. Their density-of-states mass, with all bands and valleys, is 15.5 mₑ. At the edge's own wavevector, the next band of its spin lies 0.01 eV lower. Among the states within 0.1 eV of the edge, that vertical distance falls to zero.", "The gap of these bands, 0.38 eV, is well under HSE06's, 1.56, so their edges may be other states than the real ones, or have other shapes.", "The magnetic cell is twice as large as the crystal's primitive cell. That folds the bands, so the next band can be the same one, brought from another wavevector.", "The interpolation failed our checks on a uniform k-mesh of 72 points, so these masses are from one of 200, with any finer points near the band edges.", "The remaining notes are on the crystal's structure and ground state.", "The magnetic order is undecided, since the lowest states are too close to rank with confidence.", "The gap depends on the order: in r²SCAN and on the same k-points, another state, with a net moment of 1.0 μB per formula unit, has a gap that is 0.13 eV narrower.", "The ground state's band edges weren't searched for again with spin–orbit coupling, so its gap with that may be too wide.", "In r²SCAN, a gap as narrow as this crystal's is often half the real one, or less."], "on_the_method": {"known_error": "We have no test on magnets or on bands as narrow as its electrons' and holes', whose masses depend strongly on the functional, and whose real carriers often hop as small polarons."}}, "run_times": {"this_property": ["r²SCAN single point with band energies, 13 runs (40 atoms, 48 k-points, spin-polarised): from 80 s (bands at 26 k-points) to 8.9 min (bands at 160 k-points) on 16 vCPUs, summing to 44 min.", "BoltzTraP2, band interpolation and Boltzmann transport, 2 runs (40 atoms, 12 bands): 2 s (63 irreducible k-points) and 5 s (326 irreducible k-points) on 4 vCPUs (AMD EPYC).", "Together these used 12 vCPU-hours."]}}